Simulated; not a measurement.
{"formula": "Pb2(VO)3(SeO3)5", "space_group": "Pnma", "property": "a calculation that gave no result", "of": "relaxed structure and ground state", "method": {"name": "r²SCAN", "program": "VASP 6.6.1", "in_general": "The crystal is relaxed with density functional theory in VASP, a plane-wave PAW code, using r²SCAN, a meta-GGA functional, with spin. DFT starts from a learned potential's guess (PET-MAD or PET-OMat) where that lies near the starting structure, and from the starting structure too where the guess goes far. A few collinear magnetic orders are tried wherever a moment survives, and the relaxation keeps the starting symmetry unless such an order lowers it. All this is at 0 K, for perfectly ordered crystals, without zero-point energy, spin–orbit coupling, a Hubbard U or long-range dispersion forces. VASP gives the energies, forces and stresses, and our own optimiser moves the atoms and the cell, with the stress corrected for the finite cutoff."}, "notes": ["Its times may leave out other runs that it had begun."], "structure": {"relaxed_in": null, "starting_structure": "a measured one from the Crystallography Open Database", "before_relaxation": {"space_group": "Pnma", "cell": {"a": 17.013, "b": 10.71, "c": 9.059}, "sites": [["Pb", "4c", 0.1918, 0.25, 0.1327], ["Pb", "4c", 0.2823, 0.25, 0.644], ["V", "4c", 0.4787, 0.25, 0.5202], ["V", "8d", 0.1573, 0.5075, 0.4729], ["Se", "4c", 0.0622, 0.25, 0.6052], ["Se", "8d", 0.0455, 0.0188, 0.1835], ["Se", "8d", 0.1869, 0.519, 0.8268], ["O", "4c", 0.0421, 0.25, 0.7823], ["O", "4c", 0.4294, 0.25, 0.3704], ["O", "8d", 0.058, 0.1164, 0.0352], ["O", "8d", 0.0869, 0.605, 0.4687], ["O", "8d", 0.0887, 0.6137, 0.1181], ["O", "8d", 0.1191, 0.0821, 0.2867], ["O", "8d", 0.1292, 0.1309, 0.6037], ["O", "8d", 0.2156, 0.5633, 0.6531], ["O", "8d", 0.2422, 0.6227, 0.9207], ["O", "8d", 0.2488, 0.6019, 0.3646]]}}, "notes_on_the_results": {"notes": ["It was stopped before it finished."]}, "run_times": {"this_calculation": ["The learned potential PET-OMat, first guess at the structure, which DFT may not use (112 atoms): 21 s on 4 vCPUs (AMD EPYC).", "VASP, r²SCAN single point, 8 runs (112 atoms, 4 k-points, light settings): from 52 min to 93 min (spin-polarised) on 16 vCPUs, summing to 9.4 h.", "VASP, r²SCAN single point, 3 runs (112 atoms, 18 k-points, spin-polarised): 2.2 to 2.9 h each on 32 vCPUs (AMD EPYC), summing to 8.0 h.", "The learned potential PET-OMat, finite-difference Hessian to precondition DFT's relaxation (112 atoms): 36 s on 4 vCPUs (AMD EPYC).", "VASP, r²SCAN relaxation (112 atoms, 4 k-points, spin-polarised, 7 steps): 8.9 h on 32 vCPUs (Intel Xeon).", "VASP, r²SCAN single point with band energies, unfinished (112 atoms, 18 k-points, spin-polarised): 10 h on 32 vCPUs (AMD EPYC).", "Together these used 1013 vCPU-hours."]}}